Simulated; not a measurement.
{"material": "amorphous B₀.₅Be₀.₅O₀.₉₁N₀.₂₃ on 4H-SiC", "family": "amorphous insulators on GaN and silicon carbide", "design": {"channel": "4H-SiC", "host": "B", "guest": "Be", "share": 0.5, "nitrogen": 0.2}, "what": "one periodic stack of amorphous B₀.₅Be₀.₅O₀.₉₁N₀.₂₃ and 4H-SiC(0001), with two interfaces", "formula": "Be32B32C120H24N16O68Si120", "method": "Quenched from the melt with the learned potential PET-MAD, and partly relaxed in r²SCAN with the channel's inner planes held. The barriers use this stack's line-up, HSE06 edges for the channel, and dielectric-dependent PBE0 edges for the vibrating glass. The channel is two mirrored halves, whose backs are capped with hydrogen and face each other across a gap.", "check_against_measurements": {"summary": "Barriers for holes were compared with 18 photoemission values from three groups, mostly of simple oxides on GaN. A change of insulator within one group's values was 0.63 eV off, against 1.03 eV for predicting no change, but among the metal oxides alone it was hardly better than predicting no change. Barriers for electrons failed the same check (1.6 eV off, no better than no change), and oxynitrides, the interface's own dipole and the other properties are unchecked.", "properties": {"barrier for holes": {"bar": "missed, with an error in a change of 0.63 eV, where 0.5 was allowed and predicting no change gives 1.03", "least_change_taken_as_resolved": "0.65 eV"}}, "failed": {"barrier for electrons": "an error in a change of 1.63 eV, against a bar of 0.50 and 1.60 for predicting no change"}}, "known_limit": "Against 12 measured cases on GaN and SiC, ten of this method's conduction edges were within about 0.8 eV, as often high as low. MgO's was about 3 eV too low, and that of an oxide of Al and Ti 1.5 eV too high. So a change in the barrier for electrons between insulators was no better than predicting none.", "caveats": ["By our own rule, a cell is partly crystallised if its cations' strongest Bragg peak is over half a perfect crystal's. Glassy ones have 0.15 to 0.4 of it, and some lie between.", "The hybrid's gaps of these glasses can miss those of real films by about 2 eV either way. Silica's is 9.9 eV against a measured 8.9 (Afanas'ev and Stesmans, 2000), and MgO's barriers on GaN are 2.3 eV for holes and 0.1 for electrons, against a measured 1.2 and 2.8 (Supardan and colleagues, 2019)."], "quench_ps": 13.8, "partly_crystallised": false, "strongest_bragg_peak_of_the_cations": 0.157, "barriers_ev": {"electrons": 3.11, "holes": 1.38}, "r2scan_gap_at_one_k_point_ev": 0.869, "largest_force_left_ev_angstrom": 0.07, "structure_from_learned_potential": {"lattice_angstrom": [[9.228, 5.328, 0.0], [-9.228, 5.328, 0.0], [0.0, 0.0, 45.327]], "sites_fractional": [["Si", 0.0027, 0.5074, 0.6049], ["Si", 0.1639, 0.834, 0.6034], ["Si", 0.0024, 0.0046, 0.6039], ["Si", 0.161, 0.3263, 0.6061], ["Si", 0.3336, 0.6723, 0.6064], ["Si", 0.3343, 0.1766, 0.6053], ["Si", 0.5087, 0.5027, 0.6058], ["Si", 0.6617, 0.8295, 0.6053], ["Si", 0.5018, 0.0125, 0.6042], ["Si", 0.6662, 0.335, 0.6016], ["Si", 0.837, 0.6774, 0.6029], ["Si", 0.8289, 0.1662, 0.6065], ["C", 0.1689, 0.6693, 0.5902], ["C", 0.3311, 0.0044, 0.5919], ["C", 0.1672, 0.1694, 0.5896], ["C", 0.3345, 0.5013, 0.5946], ["C", 0.4993, 0.8393, 0.5925], ["C", 0.5017, 0.3376, 0.5897], ["C", 0.6667, 0.6695, 0.5899], ["C", 0.8293, 0.9994, 0.5919], ["C", 0.6686, 0.1704, 0.5893], ["C", 0.8347, 0.5056, 0.5913], ["C", 0.0019, 0.8384, 0.5895], ["C", 0.9977, 0.3357, 0.5927], ["Si", 0.1675, 0.6668, 0.5488], ["Si", 0.3327, 0.001, 0.5494], ["Si", 0.167, 0.1673, 0.5488], ["Si", 0.3333, 0.4999, 0.5504], ["Si", 0.4999, 0.8345, 0.5496], ["Si", 0.4998, 0.3342, 0.5486], ["Si", 0.6665, 0.6671, 0.5487], ["Si", 0.8321, 0.9997, 0.5497], ["Si", 0.6673, 0.1669, 0.5484], ["Si", 0.8337, 0.5009, 0.5489], ["Si", 0.0004, 0.8345, 0.5484], ["Si", 0.9994, 0.3334, 0.5499], ["C", 0.1667, 0.5, 0.5353], ["C", 0.3333, 0.8333, 0.5353], ["C", 0.1667, 1.0, 0.5353], ["C", 0.3333, 0.3333, 0.5353], ["C", 0.5, 0.6667, 0.5353], ["C", 0.5, 0.1667, 0.5353], ["C", 0.6667, 0.5, 0.5353], ["C", 0.8333, 0.8333, 0.5353], ["C", 0.6667, 1.0, 0.5353], ["C", 0.8333, 0.3333, 0.5353], ["C", 0.0, 0.6667, 0.5353], ["C", 0.0, 0.1667, 0.5353], ["Si", 0.1667, 0.5, 0.4935], ["Si", 0.3333, 0.8333, 0.4935], ["Si", 0.1667, 1.0, 0.4935], ["Si", 0.3333, 0.3333, 0.4935], ["Si", 0.5, 0.6667, 0.4935], ["Si", 0.5, 0.1667, 0.4935], ["Si", 0.6667, 0.5, 0.4935], ["Si", 0.8333, 0.8333, 0.4935], ["Si", 0.6667, 1.0, 0.4935], ["Si", 0.8333, 0.3333, 0.4935], ["Si", 0.0, 0.6667, 0.4935], ["Si", 0.0, 0.1667, 0.4935], ["C", 0.1667, 0.6667, 0.4796], ["C", 0.3333, 0.0, 0.4796], ["C", 0.1667, 0.1667, 0.4796], ["C", 0.3333, 0.5, 0.4796], ["C", 0.5, 0.8333, 0.4796], ["C", 0.5, 0.3333, 0.4796], ["C", 0.6667, 0.6667, 0.4796], ["C", 0.8333, 0.0, 0.4796], ["C", 0.6667, 0.1667, 0.4796], ["C", 0.8333, 0.5, 0.4796], ["C", 0.0, 0.8333, 0.4796], ["C", 0.0, 0.3333, 0.4796], ["Si", 0.1667, 0.6667, 0.4379], ["Si", 0.3333, 0.0, 0.4379], ["Si", 0.1667, 0.1667, 0.4379], ["Si", 0.3333, 0.5, 0.4379], ["Si", 0.5, 0.8333, 0.4379], ["Si", 0.5, 0.3333, 0.4379], ["Si", 0.6667, 0.6667, 0.4379], ["Si", 0.8333, 0.0, 0.4379], ["Si", 0.6667, 0.1667, 0.4379], ["Si", 0.8333, 0.5, 0.4379], ["Si", 0.0, 0.8333, 0.4379], ["Si", 0.0, 0.3333, 0.4379], ["C", 1.0, 0.5, 0.4242], ["C", 0.1667, 0.8333, 0.4242], ["C", 0.0, 0.0, 0.4242], ["C", 0.1667, 0.3333, 0.4242], ["C", 0.3333, 0.6667, 0.4242], ["C", 0.3333, 0.1667, 0.4242], ["C", 0.5, 0.5, 0.4242], ["C", 0.6667, 0.8333, 0.4242], ["C", 0.5, 1.0, 0.4242], ["C", 0.6667, 0.3333, 0.4242], ["C", 0.8333, 0.6667, 0.4242], ["C", 0.8333, 0.1667, 0.4242], ["Si", 1.0, 0.5, 0.3824], ["Si", 0.1667, 0.8333, 0.3824], ["Si", 0.0, 0.0, 0.3824], ["Si", 0.1667, 0.3333, 0.3824], ["Si", 0.3333, 0.6667, 0.3824], ["Si", 0.3333, 0.1667, 0.3824], ["Si", 0.5, 0.5, 0.3824], ["Si", 0.6667, 0.8333, 0.3824], ["Si", 0.5, 1.0, 0.3824], ["Si", 0.6667, 0.3333, 0.3824], ["Si", 0.8333, 0.6667, 0.3824], ["Si", 0.8333, 0.1667, 0.3824], ["C", 0.1667, 0.6667, 0.3685], ["C", 0.3333, 0.0, 0.3685], ["C", 0.1667, 0.1667, 0.3685], ["C", 0.3333, 0.5, 0.3685], ["C", 0.5, 0.8333, 0.3685], ["C", 0.5, 0.3333, 0.3685], ["C", 0.6667, 0.6667, 0.3685], ["C", 0.8333, 0.0, 0.3685], ["C", 0.6667, 0.1667, 0.3685], ["C", 0.8333, 0.5, 0.3685], ["C", 0.0, 0.8333, 0.3685], ["C", 0.0, 0.3333, 0.3685], ["H", 0.1667, 0.6667, 0.3449], ["H", 0.3333, 0.0, 0.3449], ["H", 0.1667, 0.1667, 0.3449], ["H", 0.3333, 0.5, 0.3449], ["H", 0.5, 0.8333, 0.3449], ["H", 0.5, 0.3333, 0.3449], ["H", 0.6667, 0.6667, 0.3449], ["H", 0.8333, 0.0, 0.3449], ["H", 0.6667, 0.1667, 0.3449], ["H", 0.8333, 0.5, 0.3449], ["H", 0.0, 0.8333, 0.3449], ["H", 0.0, 0.3333, 0.3449], ["Si", 0.001, 0.5006, 0.0013], ["Si", 0.1669, 0.8433, 0.0008], ["Si", 0.9892, 0.9976, 0.9992], ["Si", 0.1705, 0.3392, 0.9992], ["Si", 0.3337, 0.6711, 0.0005], ["Si", 0.3308, 0.1634, 0.9998], ["Si", 0.4912, 0.4972, 0.9995], ["Si", 0.6634, 0.8412, 0.9977], ["Si", 0.4979, 0.9991, 0.9992], ["Si", 0.6685, 0.3402, 0.999], ["Si", 0.8406, 0.6688, 0.0012], ["Si", 0.831, 0.1673, 0.0081], ["C", 0.1646, 0.6707, 0.0132], ["C", 0.3348, 0.0019, 0.0145], ["C", 0.1624, 0.1656, 0.012], ["C", 0.3322, 0.5032, 0.0152], ["C", 0.5001, 0.8357, 0.0144], ["C", 0.4983, 0.3328, 0.0127], ["C", 0.6674, 0.6687, 0.0102], ["C", 0.8298, 0.0004, 0.0151], ["C", 0.665, 0.1702, 0.013], ["C", 0.835, 0.5013, 0.015], ["C", 0.998, 0.8375, 0.0147], ["C", 0.0011, 0.334, 0.014], ["Si", 0.1664, 0.6679, 0.0554], ["Si", 0.3335, 0.9999, 0.0557], ["Si", 0.1661, 0.1664, 0.0547], ["Si", 0.3336, 0.5006, 0.0559], ["Si", 0.5, 0.8333, 0.0554], ["Si", 0.4995, 0.3333, 0.055], ["Si", 0.6663, 0.667, 0.0544], ["Si", 0.8327, 0.9992, 0.0566], ["Si", 0.6655, 0.1671, 0.056], ["Si", 0.8336, 0.5006, 0.0561], ["Si", 0.9998, 0.8342, 0.056], ["Si", 0.0012, 0.334, 0.0565], ["C", 0.1667, 0.5, 0.0693], ["C", 0.3333, 0.8333, 0.0693], ["C", 0.1667, 1.0, 0.0693], ["C", 0.3333, 0.3333, 0.0693], ["C", 0.5, 0.6667, 0.0693], ["C", 0.5, 0.1667, 0.0693], ["C", 0.6667, 0.5, 0.0693], ["C", 0.8333, 0.8333, 0.0693], ["C", 0.6667, 1.0, 0.0693], ["C", 0.8333, 0.3333, 0.0693], ["C", 0.0, 0.6667, 0.0693], ["C", 0.0, 0.1667, 0.0693], ["Si", 0.1667, 0.5, 0.1111], ["Si", 0.3333, 0.8333, 0.1111], ["Si", 0.1667, 1.0, 0.1111], ["Si", 0.3333, 0.3333, 0.1111], ["Si", 0.5, 0.6667, 0.1111], ["Si", 0.5, 0.1667, 0.1111], ["Si", 0.6667, 0.5, 0.1111], ["Si", 0.8333, 0.8333, 0.1111], ["Si", 0.6667, 1.0, 0.1111], ["Si", 0.8333, 0.3333, 0.1111], ["Si", 0.0, 0.6667, 0.1111], ["Si", 0.0, 0.1667, 0.1111], ["C", 0.1667, 0.6667, 0.125], ["C", 0.3333, 0.0, 0.125], ["C", 0.1667, 0.1667, 0.125], ["C", 0.3333, 0.5, 0.125], ["C", 0.5, 0.8333, 0.125], ["C", 0.5, 0.3333, 0.125], ["C", 0.6667, 0.6667, 0.125], ["C", 0.8333, 0.0, 0.125], ["C", 0.6667, 0.1667, 0.125], ["C", 0.8333, 0.5, 0.125], ["C", 0.0, 0.8333, 0.125], ["C", 0.0, 0.3333, 0.125], ["Si", 0.1667, 0.6667, 0.1667], ["Si", 0.3333, 0.0, 0.1667], ["Si", 0.1667, 0.1667, 0.1667], ["Si", 0.3333, 0.5, 0.1667], ["Si", 0.5, 0.8333, 0.1667], ["Si", 0.5, 0.3333, 0.1667], ["Si", 0.6667, 0.6667, 0.1667], ["Si", 0.8333, 0.0, 0.1667], ["Si", 0.6667, 0.1667, 0.1667], ["Si", 0.8333, 0.5, 0.1667], ["Si", 0.0, 0.8333, 0.1667], ["Si", 0.0, 0.3333, 0.1667], ["C", 1.0, 0.5, 0.1804], ["C", 0.1667, 0.8333, 0.1804], ["C", 0.0, 0.0, 0.1804], ["C", 0.1667, 0.3333, 0.1804], ["C", 0.3333, 0.6667, 0.1804], ["C", 0.3333, 0.1667, 0.1804], ["C", 0.5, 0.5, 0.1804], ["C", 0.6667, 0.8333, 0.1804], ["C", 0.5, 1.0, 0.1804], ["C", 0.6667, 0.3333, 0.1804], ["C", 0.8333, 0.6667, 0.1804], ["C", 0.8333, 0.1667, 0.1804], ["Si", 1.0, 0.5, 0.2222], ["Si", 0.1667, 0.8333, 0.2222], ["Si", 0.0, 0.0, 0.2222], ["Si", 0.1667, 0.3333, 0.2222], ["Si", 0.3333, 0.6667, 0.2222], ["Si", 0.3333, 0.1667, 0.2222], ["Si", 0.5, 0.5, 0.2222], ["Si", 0.6667, 0.8333, 0.2222], ["Si", 0.5, 1.0, 0.2222], ["Si", 0.6667, 0.3333, 0.2222], ["Si", 0.8333, 0.6667, 0.2222], ["Si", 0.8333, 0.1667, 0.2222], ["C", 0.1667, 0.6667, 0.2361], ["C", 0.3333, 0.0, 0.2361], ["C", 0.1667, 0.1667, 0.2361], ["C", 0.3333, 0.5, 0.2361], ["C", 0.5, 0.8333, 0.2361], ["C", 0.5, 0.3333, 0.2361], ["C", 0.6667, 0.6667, 0.2361], ["C", 0.8333, 0.0, 0.2361], ["C", 0.6667, 0.1667, 0.2361], ["C", 0.8333, 0.5, 0.2361], ["C", 0.0, 0.8333, 0.2361], ["C", 0.0, 0.3333, 0.2361], ["H", 0.1667, 0.6667, 0.2597], ["H", 0.3333, 0.0, 0.2597], ["H", 0.1667, 0.1667, 0.2597], ["H", 0.3333, 0.5, 0.2597], ["H", 0.5, 0.8333, 0.2597], ["H", 0.5, 0.3333, 0.2597], ["H", 0.6667, 0.6667, 0.2597], ["H", 0.8333, 0.0, 0.2597], ["H", 0.6667, 0.1667, 0.2597], ["H", 0.8333, 0.5, 0.2597], ["H", 0.0, 0.8333, 0.2597], ["H", 0.0, 0.3333, 0.2597], ["O", 0.0697, 0.8734, 0.8742], ["O", 0.6358, 0.7254, 0.7788], ["O", 0.8425, 0.6951, 0.6393], ["N", 0.1506, 0.8732, 0.9634], ["Be", 0.7196, 0.0046, 0.7291], ["O", 0.1912, 0.1518, 0.8717], ["O", 0.0863, 0.2255, 0.7738], ["O", 0.9868, 0.4805, 0.9644], ["O", 0.1964, 0.3801, 0.8776], ["O", 0.3933, 0.627, 0.7701], ["O", 0.2689, 0.071, 0.7213], ["B", 0.5285, 0.7377, 0.7643], ["Be", 0.3662, 0.6766, 0.933], ["O", 0.4658, 0.3028, 0.6922], ["N", 0.6902, 0.3635, 0.7305], ["Be", 0.2695, 0.6195, 0.7543], ["O", 0.4026, 0.6848, 0.847], ["B", 0.5109, 0.6938, 0.8638], ["Be", 0.0127, 0.2296, 0.8022], ["Be", 0.5901, 0.0019, 0.7657], ["N", 0.6748, 0.8798, 0.9607], ["O", 0.1323, 0.4729, 0.7519], ["N", 0.503, 0.5531, 0.8708], ["Be", 0.3522, 0.4374, 0.8969], ["Be", 0.83, 0.5179, 0.7151], ["B", 0.8953, 0.401, 0.7906], ["O", 0.8093, 0.1581, 0.642], ["B", 0.1934, 0.2744, 0.8545], ["Be", 0.3332, 0.2315, 0.7138], ["Be", 0.7619, 0.844, 0.8891], ["O", 0.321, 0.3541, 0.8366], ["O", 0.6191, 0.6856, 0.687], ["B", 0.469, 0.0882, 0.8585], ["B", 0.2539, 0.1665, 0.9003], ["O", 0.0033, 0.7717, 0.9201], ["O", 0.1451, 0.8056, 0.6396], ["Be", 0.0755, 0.4185, 0.9457], ["Be", 0.7288, 0.543, 0.655], ["O", 0.405, 0.0547, 0.8322], ["O", 0.9217, 0.9486, 0.8509], ["Be", 0.7772, 0.6925, 0.7011], ["B", 0.7456, 0.0475, 0.8136], ["O", 0.1668, 0.5718, 0.8285], ["O", 0.8749, 0.0506, 0.8048], ["N", 0.8764, 0.3502, 0.7606], ["O", 0.8904, 0.851, 0.691], ["O", 0.9937, 0.5438, 0.7227], ["Be", 0.0996, 0.0108, 0.8519], ["N", 0.1814, 0.3721, 0.9624], ["Be", 0.3822, 0.8518, 0.8887], ["O", 0.6299, 0.018, 0.7983], ["B", 0.1083, 0.6766, 0.6528], ["N", 0.0285, 0.1494, 0.6862], ["O", 0.507, 0.9946, 0.8722], ["Be", 0.6097, 0.8346, 0.6833], ["B", 0.9379, 0.6531, 0.8068], ["B", 0.1559, 0.963, 0.7338], ["Be", 0.1405, 0.7058, 0.7156], ["N", 0.4455, 0.7996, 0.6911], ["Be", 0.1692, 0.3427, 0.7515], ["B", 0.912, 0.0643, 0.8378], ["O", 0.6682, 0.4567, 0.8811], ["O", 0.3513, 0.5309, 0.9239], ["B", 0.267, 0.6719, 0.8489], ["O", 0.0618, 0.2025, 0.8366], ["B", 0.0559, 0.1466, 0.6551], ["Be", 0.6784, 0.494, 0.7482], ["O", 0.1595, 0.9977, 0.8214], ["O", 0.3371, 0.6828, 0.9654], ["Be", 0.9528, 0.7621, 0.75], ["B", 0.1336, 0.2442, 0.7037], ["B", 0.6283, 0.3234, 0.8686], ["O", 0.6216, 0.8265, 0.8726], ["Be", 0.5386, 0.9032, 0.9457], ["Be", 0.5968, 0.288, 0.7015], ["O", 0.8292, 0.9269, 0.9168], ["O", 0.891, 0.6619, 0.9643], ["B", 0.8124, 0.9247, 0.9463], ["B", 0.5937, 0.6544, 0.6576], ["Be", 0.8307, 0.2644, 0.8447], ["B", 0.0176, 0.7729, 0.9496], ["O", 0.9939, 0.3957, 0.8628], ["O", 0.6306, 0.7856, 0.6419], ["B", 0.0931, 0.894, 0.9043], ["Be", 0.0991, 0.7568, 0.8584], ["O", 0.5467, 0.5569, 0.819], ["B", 0.3257, 0.449, 0.9501], ["B", 0.4286, 0.8052, 0.7222], ["Be", 0.7463, 0.1179, 0.6732], ["B", 0.7375, 0.2772, 0.7448], ["N", 0.0059, 0.009, 0.6411], ["O", 0.6981, 0.3709, 0.964], ["O", 0.6481, 0.1939, 0.6812], ["N", 0.9487, 0.3444, 0.8127], ["B", 0.6493, 0.5698, 0.8768], ["Be", 0.902, 0.7878, 0.8561], ["B", 0.9989, 0.4546, 0.7439], ["O", 0.4521, 0.4752, 0.9643], ["Be", 0.1179, 0.9229, 0.7872], ["O", 0.3386, 0.2975, 0.9107], ["Be", 0.9253, 0.8567, 0.6585], ["O", 0.8056, 0.6462, 0.7355], ["Be", 0.638, 0.978, 0.8636], ["O", 0.3171, 0.1393, 0.9638], ["O", 0.6594, 0.3243, 0.6386], ["B", 0.3295, 0.7315, 0.6715], ["N", 0.5479, 0.5129, 0.6445], ["O", 0.439, 0.8224, 0.9175], ["N", 0.2405, 0.3159, 0.7225], ["O", 0.9421, 0.9689, 0.9639], ["O", 0.0205, 0.5422, 0.6414], ["N", 0.2015, 0.0267, 0.917], ["O", 0.2812, 0.9517, 0.7864], ["O", 0.5182, 0.0555, 0.6399], ["O", 0.7172, 0.3039, 0.8516], ["Be", 0.9951, 0.0744, 0.7582], ["B", 0.58, 0.5816, 0.7888], ["Be", 0.8466, 0.4901, 0.9564], ["O", 0.96, 0.6965, 0.8367], ["O", 0.4911, 0.209, 0.8741], ["O", 0.3337, 0.6869, 0.6429], ["Be", 0.8936, 0.9964, 0.7021], ["N", 0.5514, 0.858, 0.7441], ["O", 0.1323, 0.2842, 0.6412], ["O", 0.0461, 0.4141, 0.9133], ["O", 0.5788, 0.4782, 0.7726], ["O", 0.8687, 0.5115, 0.799], ["B", 0.6057, 0.1889, 0.6525], ["O", 0.7802, 0.5534, 0.6857], ["B", 0.0796, 0.3974, 0.8864], ["O", 0.7307, 0.9913, 0.6926], ["O", 0.77, 0.7066, 0.8781], ["B", 0.2914, 0.0062, 0.8133], ["O", 0.0691, 0.9746, 0.7572], ["O", 0.2868, 0.7389, 0.7332], ["B", 0.0454, 0.4458, 0.8341], ["O", 0.0934, 0.8152, 0.7285], ["O", 0.9837, 0.756, 0.7855], ["O", 0.67, 0.1267, 0.7431], ["Be", 0.4447, 0.3391, 0.6604], ["B", 0.4478, 0.4778, 0.8398], ["O", 0.8709, 0.0239, 0.7366], ["N", 0.2346, 0.7495, 0.8693], ["O", 0.1836, 0.6944, 0.6799], ["N", 0.7817, 0.0864, 0.8457], ["O", 0.5004, 0.9996, 0.964], ["B", 0.2307, 0.0169, 0.9481], ["O", 0.3521, 0.2115, 0.6401]]}, "structure_after_r2scan": {"lattice_angstrom": [[9.228, 5.328, 0.0], [-9.228, 5.328, 0.0], [0.0, 0.0, 45.327]], "sites_fractional": [["Si", 0.0027, 0.5045, 0.6047], ["Si", 0.1639, 0.8311, 0.6035], ["Si", 0.0024, 0.0016, 0.6038], ["Si", 0.1605, 0.3236, 0.6059], ["Si", 0.334, 0.6695, 0.6061], ["Si", 0.3337, 0.1738, 0.6051], ["Si", 0.5083, 0.4992, 0.6058], ["Si", 0.6617, 0.8264, 0.6052], ["Si", 0.5013, 0.0087, 0.604], ["Si", 0.6655, 0.3311, 0.6018], ["Si", 0.8369, 0.6744, 0.6028], ["Si", 0.829, 0.1628, 0.6062], ["C", 0.1692, 0.667, 0.59], ["C", 0.3308, 0.0015, 0.5919], ["C", 0.1671, 0.1671, 0.5893], ["C", 0.3341, 0.4986, 0.5945], ["C", 0.4997, 0.8367, 0.5922], ["C", 0.5019, 0.3346, 0.5895], ["C", 0.6668, 0.6668, 0.5898], ["C", 0.8296, 0.9966, 0.5917], ["C", 0.6685, 0.1674, 0.5892], ["C", 0.8341, 0.5025, 0.5914], ["C", 0.0021, 0.8355, 0.5894], ["C", 0.9977, 0.3335, 0.5924], ["Si", 0.1675, 0.6665, 0.5489], ["Si", 0.3324, 0.0003, 0.5495], ["Si", 0.1669, 0.1667, 0.5488], ["Si", 0.3332, 0.4992, 0.5505], ["Si", 0.5001, 0.8342, 0.5497], ["Si", 0.4999, 0.3338, 0.5487], ["Si", 0.6665, 0.6666, 0.5488], ["Si", 0.832, 0.999, 0.5497], ["Si", 0.6673, 0.1665, 0.5485], ["Si", 0.8335, 0.5003, 0.5491], ["Si", 0.0005, 0.8341, 0.5485], ["Si", 0.9993, 0.3331, 0.5499], ["C", 0.1667, 0.5, 0.5353], ["C", 0.3333, 0.8333, 0.5353], ["C", 0.1667, 1.0, 0.5353], ["C", 0.3333, 0.3333, 0.5353], ["C", 0.5, 0.6667, 0.5353], ["C", 0.5, 0.1667, 0.5353], ["C", 0.6667, 0.5, 0.5353], ["C", 0.8333, 0.8333, 0.5353], ["C", 0.6667, 1.0, 0.5353], ["C", 0.8333, 0.3333, 0.5353], ["C", 0.0, 0.6667, 0.5353], ["C", 0.0, 0.1667, 0.5353], ["Si", 0.1667, 0.5, 0.4935], ["Si", 0.3333, 0.8333, 0.4935], ["Si", 0.1667, 1.0, 0.4935], ["Si", 0.3333, 0.3333, 0.4935], ["Si", 0.5, 0.6667, 0.4935], ["Si", 0.5, 0.1667, 0.4935], ["Si", 0.6667, 0.5, 0.4935], ["Si", 0.8333, 0.8333, 0.4935], ["Si", 0.6667, 1.0, 0.4935], ["Si", 0.8333, 0.3333, 0.4935], ["Si", 0.0, 0.6667, 0.4935], ["Si", 0.0, 0.1667, 0.4935], ["C", 0.1667, 0.6667, 0.4796], ["C", 0.3333, 0.0, 0.4796], ["C", 0.1667, 0.1667, 0.4796], ["C", 0.3333, 0.5, 0.4796], ["C", 0.5, 0.8333, 0.4796], ["C", 0.5, 0.3333, 0.4796], ["C", 0.6667, 0.6667, 0.4796], ["C", 0.8333, 0.0, 0.4796], ["C", 0.6667, 0.1667, 0.4796], ["C", 0.8333, 0.5, 0.4796], ["C", 0.0, 0.8333, 0.4796], ["C", 0.0, 0.3333, 0.4796], ["Si", 0.1667, 0.6667, 0.4379], ["Si", 0.3333, 0.0, 0.4379], ["Si", 0.1667, 0.1667, 0.4379], ["Si", 0.3333, 0.5, 0.4379], ["Si", 0.5, 0.8333, 0.4379], ["Si", 0.5, 0.3333, 0.4379], ["Si", 0.6667, 0.6667, 0.4379], ["Si", 0.8333, 0.0, 0.4379], ["Si", 0.6667, 0.1667, 0.4379], ["Si", 0.8333, 0.5, 0.4379], ["Si", 0.0, 0.8333, 0.4379], ["Si", 0.0, 0.3333, 0.4379], ["C", 1.0, 0.5, 0.4242], ["C", 0.1667, 0.8333, 0.4242], ["C", 0.0, 0.0, 0.4242], ["C", 0.1667, 0.3333, 0.4242], ["C", 0.3333, 0.6667, 0.4242], ["C", 0.3333, 0.1667, 0.4242], ["C", 0.5, 0.5, 0.4242], ["C", 0.6667, 0.8333, 0.4242], ["C", 0.5, 1.0, 0.4242], ["C", 0.6667, 0.3333, 0.4242], ["C", 0.8333, 0.6667, 0.4242], ["C", 0.8333, 0.1667, 0.4242], ["Si", 1.0, 0.5, 0.3824], ["Si", 0.1667, 0.8333, 0.3824], ["Si", 0.0, 0.0, 0.3824], ["Si", 0.1667, 0.3333, 0.3824], ["Si", 0.3333, 0.6667, 0.3824], ["Si", 0.3333, 0.1667, 0.3824], ["Si", 0.5, 0.5, 0.3824], ["Si", 0.6667, 0.8333, 0.3824], ["Si", 0.5, 1.0, 0.3824], ["Si", 0.6667, 0.3333, 0.3824], ["Si", 0.8333, 0.6667, 0.3824], ["Si", 0.8333, 0.1667, 0.3824], ["C", 0.1667, 0.6667, 0.3685], ["C", 0.3333, 0.0, 0.3685], ["C", 0.1667, 0.1667, 0.3685], ["C", 0.3333, 0.5, 0.3685], ["C", 0.5, 0.8333, 0.3685], ["C", 0.5, 0.3333, 0.3685], ["C", 0.6667, 0.6667, 0.3685], ["C", 0.8333, 0.0, 0.3685], ["C", 0.6667, 0.1667, 0.3685], ["C", 0.8333, 0.5, 0.3685], ["C", 0.0, 0.8333, 0.3685], ["C", 0.0, 0.3333, 0.3685], ["H", 0.1667, 0.6667, 0.3449], ["H", 0.3333, 0.0, 0.3449], ["H", 0.1667, 0.1667, 0.3449], ["H", 0.3333, 0.5, 0.3449], ["H", 0.5, 0.8333, 0.3449], ["H", 0.5, 0.3333, 0.3449], ["H", 0.6667, 0.6667, 0.3449], ["H", 0.8333, 0.0, 0.3449], ["H", 0.6667, 0.1667, 0.3449], ["H", 0.8333, 0.5, 0.3449], ["H", 0.0, 0.8333, 0.3449], ["H", 0.0, 0.3333, 0.3449], ["Si", 0.0012, 0.4972, 0.0007], ["Si", 0.1674, 0.8399, 0.0009], ["Si", 0.9898, 0.9946, 0.9992], ["Si", 0.171, 0.3355, 0.9991], ["Si", 0.3345, 0.6679, 0.9999], ["Si", 0.3308, 0.1603, 0.9993], ["Si", 0.4916, 0.494, 0.9993], ["Si", 0.6641, 0.8386, 0.9975], ["Si", 0.498, 0.9963, 0.9988], ["Si", 0.6681, 0.3374, 0.9988], ["Si", 0.841, 0.6662, 0.0009], ["Si", 0.8311, 0.1649, 0.0075], ["C", 0.1653, 0.6676, 0.0129], ["C", 0.3353, 0.9997, 0.0145], ["C", 0.1631, 0.1629, 0.012], ["C", 0.3329, 0.5009, 0.0151], ["C", 0.5001, 0.8331, 0.0142], ["C", 0.4982, 0.3302, 0.0127], ["C", 0.6676, 0.6659, 0.0101], ["C", 0.8304, 0.9987, 0.0151], ["C", 0.6649, 0.1678, 0.013], ["C", 0.8353, 0.499, 0.0147], ["C", 0.9982, 0.8345, 0.0148], ["C", 0.0014, 0.3315, 0.0139], ["Si", 0.1664, 0.6672, 0.0551], ["Si", 0.3336, 0.9994, 0.0556], ["Si", 0.1661, 0.1657, 0.0546], ["Si", 0.3337, 0.5002, 0.0557], ["Si", 0.4999, 0.8328, 0.0552], ["Si", 0.4995, 0.3326, 0.0548], ["Si", 0.6663, 0.6664, 0.0542], ["Si", 0.8328, 0.9992, 0.0565], ["Si", 0.6655, 0.1666, 0.0558], ["Si", 0.8337, 0.5002, 0.0559], ["Si", 0.9997, 0.8337, 0.0559], ["Si", 0.001, 0.3334, 0.0563], ["C", 0.1667, 0.5, 0.0693], ["C", 0.3333, 0.8333, 0.0693], ["C", 0.1667, 1.0, 0.0693], ["C", 0.3333, 0.3333, 0.0693], ["C", 0.5, 0.6667, 0.0693], ["C", 0.5, 0.1667, 0.0693], ["C", 0.6667, 0.5, 0.0693], ["C", 0.8333, 0.8333, 0.0693], ["C", 0.6667, 1.0, 0.0693], ["C", 0.8333, 0.3333, 0.0693], ["C", 0.0, 0.6667, 0.0693], ["C", 0.0, 0.1667, 0.0693], ["Si", 0.1667, 0.5, 0.1111], ["Si", 0.3333, 0.8333, 0.1111], ["Si", 0.1667, 1.0, 0.1111], ["Si", 0.3333, 0.3333, 0.1111], ["Si", 0.5, 0.6667, 0.1111], ["Si", 0.5, 0.1667, 0.1111], ["Si", 0.6667, 0.5, 0.1111], ["Si", 0.8333, 0.8333, 0.1111], ["Si", 0.6667, 1.0, 0.1111], ["Si", 0.8333, 0.3333, 0.1111], ["Si", 0.0, 0.6667, 0.1111], ["Si", 0.0, 0.1667, 0.1111], ["C", 0.1667, 0.6667, 0.125], ["C", 0.3333, 0.0, 0.125], ["C", 0.1667, 0.1667, 0.125], ["C", 0.3333, 0.5, 0.125], ["C", 0.5, 0.8333, 0.125], ["C", 0.5, 0.3333, 0.125], ["C", 0.6667, 0.6667, 0.125], ["C", 0.8333, 0.0, 0.125], ["C", 0.6667, 0.1667, 0.125], ["C", 0.8333, 0.5, 0.125], ["C", 0.0, 0.8333, 0.125], ["C", 0.0, 0.3333, 0.125], ["Si", 0.1667, 0.6667, 0.1667], ["Si", 0.3333, 0.0, 0.1667], ["Si", 0.1667, 0.1667, 0.1667], ["Si", 0.3333, 0.5, 0.1667], ["Si", 0.5, 0.8333, 0.1667], ["Si", 0.5, 0.3333, 0.1667], ["Si", 0.6667, 0.6667, 0.1667], ["Si", 0.8333, 0.0, 0.1667], ["Si", 0.6667, 0.1667, 0.1667], ["Si", 0.8333, 0.5, 0.1667], ["Si", 0.0, 0.8333, 0.1667], ["Si", 0.0, 0.3333, 0.1667], ["C", 1.0, 0.5, 0.1804], ["C", 0.1667, 0.8333, 0.1804], ["C", 0.0, 0.0, 0.1804], ["C", 0.1667, 0.3333, 0.1804], ["C", 0.3333, 0.6667, 0.1804], ["C", 0.3333, 0.1667, 0.1804], ["C", 0.5, 0.5, 0.1804], ["C", 0.6667, 0.8333, 0.1804], ["C", 0.5, 1.0, 0.1804], ["C", 0.6667, 0.3333, 0.1804], ["C", 0.8333, 0.6667, 0.1804], ["C", 0.8333, 0.1667, 0.1804], ["Si", 1.0, 0.5, 0.2222], ["Si", 0.1667, 0.8333, 0.2222], ["Si", 0.0, 0.0, 0.2222], ["Si", 0.1667, 0.3333, 0.2222], ["Si", 0.3333, 0.6667, 0.2222], ["Si", 0.3333, 0.1667, 0.2222], ["Si", 0.5, 0.5, 0.2222], ["Si", 0.6667, 0.8333, 0.2222], ["Si", 0.5, 1.0, 0.2222], ["Si", 0.6667, 0.3333, 0.2222], ["Si", 0.8333, 0.6667, 0.2222], ["Si", 0.8333, 0.1667, 0.2222], ["C", 0.1667, 0.6667, 0.2361], ["C", 0.3333, 0.0, 0.2361], ["C", 0.1667, 0.1667, 0.2361], ["C", 0.3333, 0.5, 0.2361], ["C", 0.5, 0.8333, 0.2361], ["C", 0.5, 0.3333, 0.2361], ["C", 0.6667, 0.6667, 0.2361], ["C", 0.8333, 0.0, 0.2361], ["C", 0.6667, 0.1667, 0.2361], ["C", 0.8333, 0.5, 0.2361], ["C", 0.0, 0.8333, 0.2361], ["C", 0.0, 0.3333, 0.2361], ["H", 0.1667, 0.6667, 0.2597], ["H", 0.3333, 0.0, 0.2597], ["H", 0.1667, 0.1667, 0.2597], ["H", 0.3333, 0.5, 0.2597], ["H", 0.5, 0.8333, 0.2597], ["H", 0.5, 0.3333, 0.2597], ["H", 0.6667, 0.6667, 0.2597], ["H", 0.8333, 0.0, 0.2597], ["H", 0.6667, 0.1667, 0.2597], ["H", 0.8333, 0.5, 0.2597], ["H", 0.0, 0.8333, 0.2597], ["H", 0.0, 0.3333, 0.2597], ["O", 0.0825, 0.8571, 0.874], ["O", 0.6397, 0.7114, 0.7795], ["O", 0.8443, 0.6909, 0.6391], ["N", 0.1532, 0.8675, 0.9635], ["Be", 0.7241, 0.9909, 0.729], ["O", 0.2019, 0.1354, 0.8711], ["O", 0.0963, 0.2086, 0.7733], ["O", 0.9853, 0.4733, 0.9638], ["O", 0.1995, 0.3599, 0.8778], ["O", 0.3995, 0.6034, 0.7677], ["O", 0.2713, 0.0559, 0.7206], ["B", 0.5337, 0.7198, 0.7636], ["Be", 0.3715, 0.6676, 0.9327], ["O", 0.4695, 0.2902, 0.6917], ["N", 0.6953, 0.3508, 0.7301], ["Be", 0.2746, 0.5998, 0.7532], ["O", 0.4088, 0.6646, 0.8473], ["B", 0.5167, 0.6733, 0.8642], ["Be", 0.0227, 0.2108, 0.8018], ["Be", 0.5939, 0.985, 0.7651], ["N", 0.6767, 0.8761, 0.9605], ["O", 0.1355, 0.455, 0.7515], ["N", 0.5097, 0.5335, 0.8712], ["Be", 0.357, 0.4221, 0.8969], ["Be", 0.8351, 0.5049, 0.7147], ["B", 0.9032, 0.3807, 0.7901], ["O", 0.8087, 0.1511, 0.6415], ["B", 0.2004, 0.2563, 0.8542], ["Be", 0.3358, 0.2167, 0.7132], ["Be", 0.7634, 0.821, 0.8899], ["O", 0.327, 0.3395, 0.8363], ["O", 0.6275, 0.6795, 0.6865], ["B", 0.4772, 0.0693, 0.8567], ["B", 0.2637, 0.1526, 0.8998], ["O", 0.0124, 0.7586, 0.92], ["O", 0.1449, 0.8005, 0.6397], ["Be", 0.0717, 0.4053, 0.9451], ["Be", 0.7342, 0.539, 0.6553], ["O", 0.4154, 0.0341, 0.8303], ["O", 0.9329, 0.9286, 0.8499], ["Be", 0.7866, 0.6843, 0.7013], ["B", 0.7546, 0.0262, 0.8125], ["O", 0.1727, 0.5502, 0.8288], ["O", 0.8848, 0.0301, 0.8039], ["N", 0.8802, 0.332, 0.7599], ["O", 0.8988, 0.8439, 0.6911], ["O", 0.997, 0.5259, 0.7219], ["Be", 0.1106, 0.9927, 0.8511], ["N", 0.1811, 0.3648, 0.9622], ["Be", 0.389, 0.8359, 0.8878], ["O", 0.6406, 0.0004, 0.7972], ["B", 0.1105, 0.6717, 0.6528], ["N", 0.0282, 0.1438, 0.6859], ["O", 0.5143, 0.9755, 0.8708], ["Be", 0.6134, 0.826, 0.6833], ["B", 0.9459, 0.6334, 0.8068], ["B", 0.1601, 0.9465, 0.7334], ["Be", 0.1441, 0.6886, 0.7155], ["N", 0.4491, 0.7907, 0.6906], ["Be", 0.1774, 0.3281, 0.7514], ["B", 0.9211, 0.0438, 0.8371], ["O", 0.6797, 0.4383, 0.8782], ["O", 0.351, 0.5191, 0.9233], ["B", 0.2719, 0.6492, 0.8494], ["O", 0.0701, 0.1825, 0.8362], ["B", 0.0558, 0.142, 0.6549], ["Be", 0.6864, 0.4813, 0.7484], ["O", 0.1699, 0.9788, 0.8206], ["O", 0.3385, 0.6756, 0.9648], ["Be", 0.9594, 0.7472, 0.7501], ["B", 0.1376, 0.2354, 0.7031], ["B", 0.6349, 0.303, 0.8661], ["O", 0.6277, 0.8066, 0.8728], ["Be", 0.5404, 0.8973, 0.9455], ["Be", 0.5985, 0.2739, 0.7016], ["O", 0.8304, 0.908, 0.9171], ["O", 0.8924, 0.6579, 0.9642], ["B", 0.813, 0.9151, 0.9463], ["B", 0.597, 0.648, 0.6574], ["Be", 0.8364, 0.2413, 0.8432], ["B", 0.0217, 0.7658, 0.9496], ["O", 0.9965, 0.3708, 0.8621], ["O", 0.6306, 0.7792, 0.6416], ["B", 0.1051, 0.8796, 0.9038], ["Be", 0.1044, 0.7347, 0.8585], ["O", 0.5551, 0.5418, 0.8196], ["B", 0.3249, 0.4407, 0.9499], ["B", 0.4323, 0.7904, 0.7219], ["Be", 0.7509, 0.1094, 0.6731], ["B", 0.7404, 0.2624, 0.7445], ["N", 0.0068, 0.0042, 0.6408], ["O", 0.6972, 0.3676, 0.9638], ["O", 0.6528, 0.1849, 0.6809], ["N", 0.9581, 0.3241, 0.8118], ["B", 0.6562, 0.5497, 0.8764], ["Be", 0.9094, 0.7694, 0.856], ["B", 0.0025, 0.4371, 0.7433], ["O", 0.4514, 0.4678, 0.9643], ["Be", 0.125, 0.9045, 0.7866], ["O", 0.3469, 0.2838, 0.9104], ["Be", 0.9313, 0.8515, 0.6584], ["O", 0.812, 0.6341, 0.7355], ["Be", 0.6448, 0.957, 0.8627], ["O", 0.3184, 0.1337, 0.9636], ["O", 0.6594, 0.3178, 0.6387], ["B", 0.3319, 0.7249, 0.6712], ["N", 0.5497, 0.507, 0.6442], ["O", 0.4461, 0.8134, 0.9174], ["N", 0.2464, 0.3042, 0.7215], ["O", 0.9431, 0.9639, 0.9641], ["O", 0.0218, 0.5381, 0.6411], ["N", 0.2115, 0.0139, 0.9165], ["O", 0.2892, 0.9367, 0.7844], ["O", 0.5179, 0.0503, 0.6395], ["O", 0.7204, 0.2785, 0.8489], ["Be", 0.9988, 0.0565, 0.7585], ["B", 0.5881, 0.5681, 0.7894], ["Be", 0.8459, 0.4853, 0.9561], ["O", 0.9665, 0.677, 0.8367], ["O", 0.4973, 0.1903, 0.8719], ["O", 0.3346, 0.6839, 0.6422], ["Be", 0.8994, 0.9878, 0.7021], ["N", 0.5557, 0.8404, 0.7435], ["O", 0.1293, 0.2792, 0.6408], ["O", 0.0415, 0.3894, 0.9129], ["O", 0.5887, 0.4655, 0.7732], ["O", 0.8784, 0.4921, 0.7987], ["B", 0.6089, 0.1819, 0.6523], ["O", 0.7887, 0.5462, 0.6855], ["B", 0.0805, 0.3743, 0.8861], ["O", 0.7353, 0.9821, 0.6923], ["O", 0.7768, 0.6877, 0.8785], ["B", 0.3012, 0.988, 0.8116], ["O", 0.071, 0.9543, 0.7571], ["O", 0.29, 0.7202, 0.7328], ["B", 0.0514, 0.4234, 0.8337], ["O", 0.0983, 0.7988, 0.7279], ["O", 0.993, 0.7366, 0.7855], ["O", 0.67, 0.1111, 0.7424], ["Be", 0.4495, 0.333, 0.6602], ["B", 0.4551, 0.4606, 0.84], ["O", 0.8759, 0.0112, 0.7365], ["N", 0.2399, 0.7274, 0.8696], ["O", 0.1865, 0.6877, 0.6796], ["N", 0.7898, 0.0635, 0.8447], ["O", 0.5006, 0.9942, 0.9637], ["B", 0.2362, 0.0092, 0.948], ["O", 0.3503, 0.2093, 0.6396]]}, "definitions": "The barrier for holes is the channel's valence edge less the insulator's, and that for electrons is the insulator's conduction edge less the channel's. By our own rule, the glass's valence edge passes over one filled level for every 20 anions, which in oxides usually puts it 0.2 to 0.7 eV under the highest, and with nitrogen can put it further. Its conduction edge passes over up to as many empty levels that are spread over fewer than ten atoms.", "run_times": ["r²SCAN and HSE06 on the channel's crystal (8 atoms): 8 s on 16 vCPUs (Intel Xeon).", "melt, quench and vibrations of the glass with PET-MAD, 6 runs (145 atoms): 2,279 to 2,402 s each on 4 vCPUs (AMD EPYC, Intel Xeon).", "r²SCAN relaxation of the glass in the DFT code, 6 runs (145 atoms): 237 to 448 s each on 16 vCPUs (Intel Xeon).", "levels of the glass in the DFT code, once with HSE06 and twice with dielectric-dependent PBE0, 6 runs (145 atoms): 210 to 900 s each on 16 vCPUs (Intel Xeon).", "melt and quench of the insulator on the channel with PET-MAD, 10 runs (316 atoms): 1,081 to 1,471 s each on 16 vCPUs (AMD EPYC, Intel Xeon).", "r²SCAN relaxation of the stack in the DFT code, 10 runs (412 atoms): 221 to 407 s each on 16 vCPUs (Intel Xeon)."]}